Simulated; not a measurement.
{"formula": "TlAl(CO3)2", "space_group": "R-3", "property": "orbital make-up of the electronic states", "method": {"name": "r²SCAN, with Löwdin's projections of the states", "program": "our DFT code", "known_error": "In our tests on 61 crystals, our DFT code and VASP agreed within 0.05 eV on a centre and 1 point on a share nine times in ten, but another choice of orbitals often changes a share by 10 to 60% of itself, and typically moves a centre by 0.1 eV, or by 0.3 for an early metal's d and 0.7 for a metal's p."}, "notes": ["Our DFT code projects the states on free atoms' orbitals, made orthogonal by Löwdin's method, and our own script averages over energy, so counts and shares are approximate.", "A shell's centre is the mean energy of the middle 80% of its filled states, over all its element's atoms, and its marks are the means around their 10% and 90% points. Its count includes its share of the bonds, so a formally empty shell has one too.", "What a shell has below the lowest energy that is counted, as in the 2s bands of N, O and F, is left out, so its count can be short.", "Energies are from the valence-band top, and states are counted down to −12 eV, or −17 for Tl 6s. A shell may have gaps between its marks, so its centre is a mean and needn't be a level. Weight in a distant band can pull a mark far out, and the centre too.", "The shares of the highest filled and the lowest empty state are means over any states that are degenerate with them. Those within 0.3 eV can differ, since a flatter band nearby can outweigh that state.", "The rest of the states lies in shells that aren't named, such as most elements' outer s, or in no orbital, as between the atoms.", "These states are calculated without spin–orbit coupling, which would split Tl 6p.", "The remaining notes are on the crystal's structure and ground state.", "The gap in r²SCAN is typically 20 to 30% too narrow, by our tests.", "With spin–orbit coupling a gap in r²SCAN is usually too narrow, so it needn't be nearer the real one than the gap without."], "values": {"filled_shells": {"Tl 6s": {"electrons_per_atom": 1.9, "centre_eV": -2.2, "lower_mark_eV": -4.6, "upper_mark_eV": -0.2}, "Tl 6p": {"electrons_per_atom": 0.4, "centre_eV": -3.05, "lower_mark_eV": -7.2, "upper_mark_eV": -0.9}, "Al 3p": {"electrons_per_atom": 0.8, "centre_eV": -6.54, "lower_mark_eV": -9.1, "upper_mark_eV": -2.2}, "C 2p": {"electrons_per_atom": 1.4, "centre_eV": -6.33, "lower_mark_eV": -7.5, "upper_mark_eV": -4.6}, "O 2p": {"electrons_per_atom": 4.8, "centre_eV": -3.39, "lower_mark_eV": -7.9, "upper_mark_eV": -0.6}}, "shares_within_0.3_eV_of_the_valence_band_top_percent": {"O 2p": 78, "Tl 6s": 18, "Al 3p": 1, "the rest": 3}, "shares_within_0.3_eV_of_the_conduction_band_bottom_percent": {"Tl 6p": 85, "O 2p": 4, "C 2p": 3, "Al 3p": 1, "Tl 6s": 1, "the rest": 6}, "shares_of_the_highest_filled_state_percent": {"O 2p": 74, "Tl 6s": 23, "the rest": 2}, "shares_of_the_lowest_empty_state_percent": {"Tl 6p": 87, "C 2p": 4, "O 2p": 3, "the rest": 6}}, "structure": {"cell": {"a": 4.698, "c": 19.049}, "sites": [["Tl", "3a", 0, 0, 0], ["Al", "3b", 0, 0, 0.5], ["C", "6c", 0, 0, 0.222], ["O", "18f", 0.0342, 0.4315, 0.8908]], "relaxed_in": "r²SCAN", "starting_structure": "a calculated one, made by putting other elements into a structure from the Materials Project or the Crystallography Open Database and relaxing it with the learned potential PET-OMat"}, "ground_state": {"method": "r²SCAN", "program": "our DFT code", "energy_above_hull_meV_per_atom": 0, "magnetic_order": "none"}, "run_times": {"this_property": ["Our DFT code, r²SCAN single point with density of states (10 atoms, 7×7×7 k-mesh, 14×14×14 k-mesh for the density of states): 21 s on 16 vCPUs (Intel Xeon)."]}}